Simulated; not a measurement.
{"formula": "InGa7As8", "space_group": "F-43m", "property": "barrier to an ion's migration", "of": {"ion": "In", "charge": 3, "mechanism": "vacancy", "path": "the easiest"}, "method": {"name": "r²SCAN in a supercell, on paths from nudged elastic bands in the learned potential PET-OMat", "program": "The DFT code, with UPET 0.3.1 and ASE 3.30 for the paths", "known_error": "Ions with a charge of over 2, whose supercells err more, weren't tested against measurements, but plain r²SCAN missed 15 measured barriers of other vacancies by 0.12 eV on average."}, "notes": ["Within one search, any second potential only recalculates the energies, with no atom moved, and its figures aren't given here."], "caution": "Some of these results are doubtful; see the notes after them.", "values": {"barrier_eV": null}, "structure": {"cell": {"a": 11.448}, "sites": [["In", "4a", 0, 0, 0], ["Ga", "4b", 0.5, 0.5, 0.5], ["Ga", "24g", 0.0001, 0.25, 0.25], ["As", "16e", 0.1298, 0.1298, 0.1298], ["As", "16e", 0.625, 0.625, 0.625]], "relaxed_in": "r²SCAN", "starting_structure": "an ordered model of a disordered alloy, made by putting other elements into a structure from the Materials Project or the Crystallography Open Database and relaxing it with the learned potential PET-OMat"}, "ground_state": {"method": "r²SCAN", "program": "dft", "energy_above_hull_meV_per_atom": 14, "magnetic_order": "none"}, "notes_on_the_results": {"notes": ["No barrier is given, since with the charge of In as a simple ion, the saddle's supercell has no gap left, so either that isn't its charge or the supercell is too small.", "The search ran in the learned potential PET-OMat, in a supercell of 64 atoms that repeats every 11.4 Å, with the crystal's lattice held. The vacancy is made by removing In³⁺, against a uniform background charge. A real vacancy may take a lower charge than that.", "Energies are counted from the vacancy's lowest form, and the potential's values, in the same supercell, are in brackets. Those come from structures that the potential relaxed and DFT didn't. The hop calculated in r²SCAN is one of 8.09 Å along ⟨110⟩, with its saddle at 5.02 eV (4.01).", "The potential's own energies, on structures that it relaxed and DFT didn't, give 4.01 eV in this supercell. Taken as they stand, DFT's give a path in all three directions at 5.02 eV. That figure fails a check, so it may be far off, and doesn't count as a value.", "The remaining notes are on the crystal's structure and ground state.", "At its size, the gap in r²SCAN is typically 20 to 40% too narrow, by our tests, and can be under half the real one."]}, "run_times": {"this_property": ["The learned potential PET-MAD, relaxations and nudged elastic bands for a vacancy's hops (63 atoms, minima and saddles relaxed again with 255 atoms): 6.5 min on 16 vCPUs (Intel Xeon).", "The learned potential PET-OMat, relaxations and nudged elastic bands for a vacancy's hops (63 atoms, at least 1 path, minima and saddles relaxed again with 255 atoms): 8.3 min on 16 vCPUs (Intel Xeon).", "The learned potential PET-OMat, finite-difference Hessian to precondition DFT's steps, 2 runs (63 atoms): 43 to 48 s each on 4 vCPUs (AMD EPYC).", "r²SCAN single point, 2 runs (63 atoms, 4 k-points, charged cell): 29 to 31 s each on 4 vCPUs (AMD EPYC).", "r²SCAN single point, 3 runs (63 atoms, 4 k-points, charged cell): 21 to 22 s each on 16 vCPUs (AMD EPYC), summing to 65 s.", "Together these used 4.4 vCPU-hours."]}}